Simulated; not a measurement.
{"material": "P6₃/mmc CrSb(10-10) on P-6m2 NbN(10-11)", "family": "joints between two conductors", "design": {"substrate": "NbN P-6m2", "film": "CrSb", "fit": 1}, "method": "One abrupt interface between two stoichiometric slabs in vacuum, at 0 K, with the film strained to the substrate. Indices are on the axes of each space group's standard setting. Each crystal was relaxed beforehand in r²SCAN+rVV10 in VASP. The learned potential PET-MAD ranked its faces and endings, and with D3 chose the arrangement, and but for magnetic metals and some other magnets set the film's thinning and inner displacements and each slab's far face, which DFT holds as they are. r²SCAN+rVV10 in our DFT code (PAW, 480 eV, dipole correction) relaxed up to 6 Å on each side of the interface, and the same atoms of each slab alone, for up to three pairs of endings. The values are those of the pair with the highest work of separation less the cost of its two cuts, which is the potential's less what the bare slabs gain in DFT.", "check_against_measurements": {"summary": "The works were compared with published values for 30 pairs. The 6 pairs of solid elements, whose values rest on estimated surface energies, were 0.27 J/m² off (root mean square), but the 24 of a metal on a carbide, nitride or boride, mostly measured as liquid drops and then raised by 28% (the median by which the solid metals' calculated surface energies exceed their liquids' measured surface tensions), were 1.3 J/m² too high on average, and their differences hardly beat predicting none (1.15 against 1.26 J/m²). The work functions of 41 faces, nearly all of elements, were 0.31 eV off, and 0.11 eV too low on average. Works between other compounds, and the distance, are unchecked. About a fifth of the library was added after this comparison: most of its magnets, ordered alloys and semimetals, every crystal of over 24 atoms, and those with Pr, Nd or a noble gas.", "properties": {"work of separation": {"bar": "missed, with an error in a change of 1.18 J/m², against a bar of 0.45 and 1.44 for predicting no change", "least_change_taken_as_resolved": "1.45 J/m²"}, "contact potential": {"bar": "missed, with an error in a change of 0.41 eV, against a bar of 0.30 and 0.82 for predicting no change", "least_change_taken_as_resolved": "0.45 eV"}}}, "warnings": ["r²SCAN often makes a magnetic metal's moments too large, as it may CrSb's.", "Nothing tests how far the two crystals would react in time, or whether this interface could be grown. Other faces, endings or oxygen contents can give very different values."], "substrate": {"formula": "NbN", "space_group": "P-6m2", "lattice_lengths_A": [2.948, 2.948, 2.873], "face": "(10-11)", "cells_in_the_ending": 1, "outer_planes_before_relaxing": "Nb, N at 0.3 Å, Nb at 1.9 Å, N at 2.2 Å", "on_the_relaxed_bare_face": "each element's outermost atom lies at a depth of 0.0 Å for Nb and 0.3 Å for N", "bare_work_function_eV": 3.63}, "film": {"formula": "CrSb", "space_group": "P6_3/mmc", "lattice_lengths_A": [4.161, 4.161, 5.501], "face": "(10-10)", "cells_in_the_ending": 1, "outer_planes_before_relaxing": "Sb, Cr₂ at 1.2 Å, Sb at 2.4 Å", "on_the_relaxed_bare_face": "each element's outermost atom lies at a depth of 0.0 Å for Sb and 1.2 Å for Cr", "space_group_note": "The group is that without the spins. The cell was relaxed in a magnetic order of lower symmetry.", "note": "The lattice lengths are the unstrained crystal's, and the bare levels the strained film's.", "bare_work_function_eV": 5.04}, "fit": "2 cells of CrSb(10-10) on 4 of NbN(10-11), with [1-210] along [11-2-3], in 45.3 Å² and 88 atoms; the film is strained by +0.2% and −1.2% in the plane and +0.5% along its normal", "values": {"work_of_separation_J_per_m2": 2.43, "shortest_distance_across_A": 2.8, "contact_potential_eV": 1.41}, "standard_errors": {}, "definitions": {"work_of_separation_J_per_m2": "The energy to part the interface into two relaxed slabs, with the film still strained.", "shortest_distance_across_A": "The shortest distance between an atom of the substrate and one of the film.", "contact_potential_eV": "The film's work function less the substrate's, on the bare faces that join."}, "search": ["the learned potential PET-MAD, with D3's dispersion, relaxed 32 placings, and has a work of separation of 2.42 J/m² for this one", "NbN ends, before relaxing and in one cell of its face, in Nb, N at 0.3 Å, Nb at 1.9 Å, N at 2.2 Å", "CrSb ends, before relaxing and in one cell of its face, in Sb, Cr₂ at 1.2 Å, Sb at 2.4 Å", "the potential has no spin, and was given V in place of Cr", "in the search, magnetic CrSb kept its bulk's structure throughout"], "other_endings": [], "bonding": "shortest distance across 2.80 Å (Sb–Nb, the film's atom first); contacts within 1.17 times their covalent radii and 0.7 Å of both atoms' shortest: Sb–Nb 11.0 per nm² at 2.80–3.20 Å, Cr–Nb 4.4 per nm² at 3.32–3.47 Å", "magnetism": ["bulk CrSb is antiferromagnetic, with 3.4 µB on Cr, which came lowest from 6 collinear starts in VASP's r²SCAN before it was relaxed, by 107 meV for each magnetic atom; longer and non-collinear orders weren't tried, and the real crystal's may differ", "in our DFT code's spheres, which differ from VASP's, its magnetic atoms nearest the interface have 3.2 to 3.4 µB on Cr, against 3.4 µB on Cr at the bare face; inside the slab they have 3.2 µB on Cr", "CrSb's cells are counted as magnetic ones, and its slab's moments needn't cancel", "with spins started as in the bulk, the joined cell has −1.0 µB, and its parts 0.0"], "moments_of_the_structures_atoms_bohr_magnetons": [-0.0, -0.0, 0.0, -0.0, 0.0, -0.0, 0.0, -0.0, 0.0, -0.0, -0.0, -0.01, 0.01, -0.04, 0.0, -0.0, 0.0, 0.0, -0.0, -0.0, -0.0, -0.0, -0.0, -0.0, 0.0, -0.0, 0.01, -0.14, 0.0, -0.01, 0.0, 0.0, -0.0, -0.0, -0.0, 0.0, 0.0, -0.0, -0.0, -0.01, -0.0, -0.08, 0.0, -0.0, 0.0, -0.0, -0.0, -0.0, 0.0, -0.0, -0.0, -0.0, 0.0, 0.0, 0.01, -0.13, 0.0, 3.4, -3.4, 0.0, -0.0, 3.19, -3.2, 0.0, 0.0, 3.15, -3.18, -0.01, -0.02, 3.44, -3.39, -0.0, 0.0, 3.4, -3.4, 0.0, -0.0, 3.2, -3.2, 0.0, 0.0, 3.12, -3.15, 0.0, -0.01, 3.21, -3.23, 0.02], "structure": {"cell_A": [[-1.474, 3.843, 0.0], [-10.318, -3.843, 0.0], [0.0, 0.0, 40.32]], "symbols": "N Nb N Nb N Nb N Nb N Nb N Nb N Nb N Nb N Nb N Nb N Nb N Nb N Nb N Nb N Nb N Nb N Nb N Nb N Nb N Nb N Nb N Nb N Nb N Nb N Nb N Nb N Nb N Nb Sb Cr Cr Sb Sb Cr Cr Sb Sb Cr Cr Sb Sb Cr Cr Sb Sb Cr Cr Sb Sb Cr Cr Sb Sb Cr Cr Sb Sb Cr Cr Sb", "substrate_atoms": 56, "positions_from_the_learned_potential_A": [[-4.42, -0.96, 6.61], [-7.36, 1.41, 6.86], [-5.9, 0.85, 8.44], [-4.42, -0.81, 8.73], [-5.9, -1.31, 10.35], [-5.9, 0.9, 10.66], [-7.37, 0.39, 12.25], [-5.9, -1.24, 12.57], [-5.91, 2.09, 14.17], [-7.37, 0.45, 14.5], [-5.9, -0.04, 16.1], [-5.91, 2.15, 16.44], [-5.92, -2.16, 17.96], [-8.83, 0.01, 18.43], [-2.95, 2.88, 6.61], [-4.42, 1.41, 6.86], [-2.95, 0.85, 8.44], [-2.95, 3.04, 8.73], [-4.42, 2.54, 10.35], [-2.95, 0.9, 10.66], [-4.42, 0.39, 12.25], [-4.42, 2.6, 12.57], [-2.95, 2.09, 14.14], [-4.44, 0.45, 14.48], [-2.96, -0.05, 16.04], [-2.96, 2.15, 16.36], [-4.4, 1.67, 17.87], [-5.91, 0.02, 18.4], [-10.32, -0.96, 6.61], [-1.47, 1.41, 6.86], [-10.32, -3.0, 8.44], [-10.32, -0.81, 8.73], [-1.47, 2.54, 10.35], [-10.32, -2.94, 10.66], [-1.47, 0.39, 12.25], [-1.47, 2.6, 12.57], [-10.31, -1.74, 14.16], [-1.47, 0.45, 14.46], [-1.47, 3.8, 16.05], [-10.31, -1.68, 16.4], [-1.48, 1.68, 17.88], [-2.87, 0.05, 18.24], [-7.37, -0.96, 6.61], [-8.84, -2.44, 6.86], [-8.84, 0.85, 8.44], [-7.37, -0.81, 8.73], [-8.84, -1.31, 10.35], [-8.84, 0.9, 10.66], [-10.32, 0.39, 12.25], [-8.84, -1.24, 12.57], [-7.37, -1.74, 14.17], [-10.31, 0.46, 14.48], [-8.84, -0.03, 16.1], [-7.36, -1.68, 16.44], [-8.85, -2.13, 17.88], [-1.54, 3.78, 18.25], [-2.27, 2.03, 33.71], [-2.82, -0.37, 32.5], [-0.24, 0.59, 32.5], [-10.01, -0.85, 31.29], [-1.53, 0.11, 30.09], [-3.56, 1.55, 28.88], [-0.98, 2.51, 28.88], [-9.27, -2.77, 27.67], [-2.27, 2.03, 26.46], [-2.82, -0.37, 25.26], [-0.24, 0.59, 25.26], [-10.01, -0.85, 24.05], [-1.53, 0.11, 22.84], [-3.56, 1.55, 21.63], [-0.98, 2.51, 21.63], [-9.27, -2.77, 20.43], [-7.43, 0.11, 33.71], [-7.98, -2.29, 32.5], [-5.4, -1.33, 32.5], [-4.85, 1.07, 31.29], [-6.69, -1.81, 30.09], [-8.72, -0.37, 28.88], [-6.14, 0.59, 28.88], [-4.11, -0.85, 27.67], [-7.43, 0.11, 26.46], [-7.98, -2.29, 25.26], [-5.4, -1.33, 25.26], [-4.85, 1.07, 24.05], [-6.69, -1.81, 22.84], [-8.72, -0.37, 21.63], [-6.14, 0.59, 21.63], [-4.11, -0.85, 20.43]], "relaxed_positions_A": [[-4.42, -0.96, 6.61], [-7.36, 1.41, 6.86], [-5.9, 0.85, 8.44], [-4.42, -0.81, 8.73], [-5.9, -1.31, 10.35], [-5.9, 0.9, 10.66], [-7.37, 0.39, 12.25], [-5.9, -1.24, 12.57], [-5.89, 2.09, 14.17], [-7.37, 0.46, 14.48], [-5.89, -0.05, 16.09], [-5.89, 2.13, 16.41], [-5.9, -2.19, 17.9], [-8.82, 0.05, 18.31], [-2.95, 2.88, 6.61], [-4.42, 1.41, 6.86], [-2.95, 0.85, 8.44], [-2.95, 3.04, 8.73], [-4.42, 2.54, 10.35], [-2.95, 0.9, 10.66], [-4.42, 0.39, 12.25], [-4.42, 2.6, 12.57], [-2.95, 2.09, 14.16], [-4.42, 0.44, 14.48], [-2.95, -0.06, 16.08], [-2.95, 2.14, 16.38], [-4.39, 1.63, 17.85], [-5.9, -0.03, 18.37], [-10.32, -0.96, 6.61], [-1.47, 1.41, 6.86], [-10.32, -3.0, 8.44], [-10.32, -0.81, 8.73], [-1.47, 2.54, 10.35], [-10.32, -2.94, 10.66], [-1.47, 0.39, 12.25], [-1.47, 2.6, 12.57], [-10.32, -1.75, 14.16], [-1.47, 0.45, 14.47], [-1.47, 3.82, 16.07], [-10.31, -1.67, 16.39], [-1.47, 1.69, 17.88], [-2.91, -0.01, 18.29], [-7.37, -0.96, 6.61], [-8.84, -2.44, 6.86], [-8.84, 0.85, 8.44], [-7.37, -0.81, 8.73], [-8.84, -1.31, 10.35], [-8.84, 0.9, 10.66], [-10.32, 0.39, 12.25], [-8.84, -1.24, 12.57], [-7.37, -1.75, 14.16], [-10.32, 0.46, 14.47], [-8.85, -0.02, 16.08], [-7.37, -1.68, 16.39], [-8.85, -2.09, 17.88], [-1.54, 3.88, 18.26], [-2.05, 1.33, 33.75], [-2.61, -1.08, 32.54], [-0.03, -0.11, 32.54], [-9.79, -1.56, 31.33], [-1.32, -0.59, 30.12], [-3.34, 0.85, 28.91], [-0.76, 1.81, 28.91], [-9.05, -3.48, 27.71], [-2.05, 1.33, 26.5], [-2.61, -1.08, 25.3], [-0.02, -0.11, 25.29], [-9.76, -1.54, 24.1], [-1.35, -0.63, 22.91], [-3.35, 0.87, 21.62], [-0.78, 1.72, 21.71], [-8.99, -3.56, 20.68], [-7.21, -0.59, 33.75], [-7.76, -3.0, 32.54], [-5.18, -2.04, 32.54], [-4.63, 0.37, 31.33], [-6.47, -2.52, 30.12], [-8.5, -1.08, 28.91], [-5.92, -0.11, 28.91], [-3.9, -1.56, 27.71], [-7.21, -0.59, 26.5], [-7.76, -3.0, 25.32], [-5.18, -2.03, 25.32], [-4.64, 0.36, 24.08], [-6.48, -2.49, 22.94], [-8.42, -1.08, 21.67], [-6.0, -0.05, 21.68], [-4.1, -1.48, 20.46]], "largest_force_eV_per_A": 0.058}, "run_times": ["structure search with the learned potential PET-MAD and D3 (88 atoms): 104 s on 16 vCPUs (AMD EPYC).", "r²SCAN+rVV10 relaxation of a slab in our DFT code, 3 runs (32 to 88 atoms): 116 to 1,459 s each on 16 vCPUs (AMD EPYC).", "r²SCAN+rVV10 single point of a slab in our DFT code (88 atoms): 317 s on 60 vCPUs (Intel Xeon).", "r²SCAN+rVV10 single point of a slab in our DFT code, 2 runs (32 to 56 atoms): 70 to 76 s each on 16 vCPUs (AMD EPYC, Intel Xeon)."]}